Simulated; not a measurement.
{"formula": "Ba2LaZn6", "space_group": "P6/mmm", "property": "Bader charges", "method": {"name": "r²SCAN, with Bader's analysis of the density", "program": "our DFT code", "known_error": "In our tests on over 100 crystals, our DFT code's and VASP's mean charges of an element differed by 0.01 e in the median, and by about 0.3 e at most, in perchlorates, where our DFT code's match a calculation with all the electrons."}, "notes": ["A Bader charge is not an oxidation state: in a salt it's usually smaller, and in an alloy it also counts how the atoms share the space.", "Our own script averages the atoms' charges, and gives any maximum of the density on a bond between two like atoms of a non-metal or metalloid to those atoms.", "Electrons between the atoms, as in an electride, count as an atom's unless the density has a maximum there."], "structure": {"cell": {"a": 8.05, "c": 4.196}, "sites": [["Ba", "2c", "1/3", "2/3", 0], ["La", "1a", 0, 0, 0], ["Zn", "6k", 0.325, 0, 0.5]], "relaxed_in": "r²SCAN", "starting_structure": "a calculated one from the Alexandria database"}, "values": {"mean_charges_e": {"Ba": 1.15, "La": 1.37, "Zn": -0.61}, "mean_basin_volumes_Å3": {"Ba": 28.1, "La": 26.7, "Zn": 25.4}}, "ground_state": {"method": "r²SCAN", "program": "our DFT code", "energy_above_hull_meV_per_atom": 78, "magnetic_order": "none"}, "run_times": {"this_property": ["Our DFT code, r²SCAN single point with Bader charges (9 atoms, 432 k-points): 26 s on 4 vCPUs (AMD EPYC)."]}}